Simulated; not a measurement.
{"formula": "BaZnF4", "space_group": "Cmc2_1", "property": "band gap", "method": {"name": "HSE06, without phonons or spin–orbit coupling, but for the values that name the coupling", "program": "dft", "known_error": "In our tests on 19 halides to which it gave over 6 eV, HSE06 was 2 eV narrower than the measured gap on average."}, "values": {"band_gap_eV": 7.14, "gap_type": "direct", "valence_top_at": "Γ", "conduction_bottom_at": "Γ", "least_direct_gap_eV": 7.14, "band_gap_with_spin_orbit_eV": 7.13}, "structure": {"cell": {"a": 4.212, "b": 14.5, "c": 5.822}, "sites": [["Ba", "4a", 0, 0.1464, 0], ["Zn", "4a", 0, 0.4121, 0.0375], ["F", "4a", 0, 0.0779, 0.5483], ["F", "4a", 0, 0.3012, 0.2396], ["F", "4a", 0, 0.3311, 0.7672], ["F", "4a", 0, 0.4718, 0.3612]], "relaxed_in": "r²SCAN", "starting_structure": "a measured one from the Crystallography Open Database"}, "ground_state": {"method": "r²SCAN", "program": "dft", "energy_above_hull_meV_per_atom": 2, "band_gap_eV": 5.44, "magnetic_order": "none"}, "notes_on_the_results": {"notes": ["The gap with spin–orbit coupling is HSE06's, less the 0.01 eV that the coupling takes from the gap in r²SCAN on this structure."]}, "run_times": {"this_property": ["HSE06 single point with band energies (12 atoms, 36 k-points, bands at 3 k-points): 55 s on 16 vCPUs (AMD EPYC).", "r²SCAN+SOC single point with band energies (12 atoms, 48 k-points, with a search for the band edges): 1.7 min on 16 vCPUs (AMD EPYC).", "Together these used 42 vCPU-minutes.", "Of these, the runs added for a study of the band edges with spin–orbit coupling used 27 vCPU-minutes."]}}